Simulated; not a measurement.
{"property": "adsorption energy", "adsorbate": "AlMeCl2", "adsorbate_name": "dichloro(methyl)aluminium", "adsorbate_formula": "CH3AlCl2", "surface": "bare Rh(111)", "series": ["Adsorption of the methylaluminium chlorides on bare Rh(111), changing the number of Cl", "Adsorption of compounds of Al on bare Rh(111), changing the ligands", "Adsorption of AlMeCl2 on the close-packed faces of bare metals, changing the metal"], "definition": "The energy of the slab with one adsorbate, less those of the relaxed clean slab and the free adsorbate, so that a negative one means binding. It has no zero-point, thermal or spin–orbit term.", "method": "Plane-wave PAW DFT, with a dipole correction and Gaussian smearing of 0.2 eV, extrapolated to none. r²SCAN+rVV10 relaxed the slabs at a cutoff of 570 eV with a shifted 2×2 mesh, and their energies are single points with a Γ-centred 3×3 mesh. rev-vdW-DF2 and vdW-DF2 each relaxed the lowest structure and its references again, with no search of its own (so a looser form may be lower in it) and with the slab scaled to its own lattice, at 510 eV (570 for vdW-DF2). The free adsorbate is in a box, at Γ with 0.01 eV of smearing. The DFT code's cutoffs are the middle of a smooth edge, and its single points have its search for lower electronic states. The slab's runs have no spin, though r²SCAN+rVV10 would lower the clean one's free energy at this smearing by 0.10 eV by making it magnetic, which is probably an artefact.", "slab": "The slab was cut from the bulk crystal, with 4 atomic layers. The lowest 2 are held at the bulk's places. Its cell has 64 Rh, and one adsorbate on one side, which is 1.01 per nm².", "search": "The learned potential PET-MAD with D3 and another learned potential proposed poses from 240 starts and 48 further moves. DFT took a few steps in 10 trials, and went on to relax 4. The search was for the whole molecule, and didn't look for its reactions, whose products may lie much lower. Starts were put in contact, so a barrier may lie between the gas and a structure here.", "known_errors": "Against 16 measured energies of NH₃ and small organic molecules on Cu, Ag, Au and Pt, r²SCAN+rVV10 failed our check. It missed them by 0.22 eV on average (31% of their mean), always binding too strongly, and changes between like cases by 0.22 eV (42%). The other methods' errors in the energies were 11% in rev-vdW-DF2, 34% in vdW-DF2 and 55% in RPBE (4 cases). None of those adsorbates had Al or Cl. Against the RPA on its own structures, on Cu, Ru, Mo and TiN, r²SCAN+rVV10 bound molecules more strongly by 0.42 eV on average (44%, in 38 cases), and atoms and radicals by 0.45 eV (12%, in 17). rev-vdW-DF2 did so by 21% and 13%. In 70 random cases, two searches that were at least as thorough as this one differed by over 0.05 eV in five (by up to 1.2 eV, or about 50%), and in a sixth only one of them found a minimum with the molecule whole. So a lower structure is missed in a few per cent or more. In 25 cases, 1.3 to 2 times the area moved the energy by 0.02 eV on average (1%), and 0.19 at most. On ten metallic faces two more held layers moved CO's and O's energies by 0.06 eV on average (2%), and by 0.13 at most.", "notes": ["The energies count from a single molecule, but its vapour can be largely dimers or larger clusters, from which it would bind less strongly."], "adsorption_energy_eV": {"r²SCAN+rVV10": -2.42, "rev-vdW-DF2": -2.02, "vdW-DF2": -1.07}, "agreement": "The 3 functionals agree on the sign. They span 1.35 eV, or 56% of r²SCAN+rVV10's value.", "log10_of_the_desorption_rate_per_s": {"about": "Only an estimate, which takes the binding energy for the barrier. Its prefactor of 1e16 per second is assumed, and could be off by two or three powers of ten. Each 0.1 eV of error in the energy is about another, and r²SCAN+rVV10 mostly binds too strongly, so the true rate is probably higher, and may lie outside the range. A reaction may come first.", "150 °C": {"r²SCAN+rVV10": -13, "range_over_the_functionals": [-13, 3]}, "300 °C": {"r²SCAN+rVV10": -5, "range_over_the_functionals": [-5, 7]}}, "in_r²SCAN+rVV10": {"geometry": {"about": "A bond here is a distance within 0.4 Å of the sum of two covalent radii, or 0.3 Å with H.", "binding": "Its Al is bonded to 3 Rh of the surface; its C is bonded to 1 Rh of the surface; 1 of its Cl is bonded to 1 Rh of the surface.", "bonds_to_the_surface": {"adsorbate Al (which had bonds to 1 C and 2 Cl) to surface Rh": {"ang": [2.44, 2.45, 2.78], "bond_index_ICOBI": [0.32, 0.44, 0.16]}, "adsorbate C (which had bonds to 1 Al and 3 H) to surface Rh": {"ang": [2.16], "bond_index_ICOBI": [0.49]}, "adsorbate Cl (which had bonds to 1 Al) to surface Rh": {"ang": [2.46], "bond_index_ICOBI": [0.26]}}, "height_of_its_lowest_Al_over_the_outermost_Rh_ang": 2.05, "its_most_changed_bonds_free_and_adsorbed_ang": {"Al–C": [[1.923, 2.246]], "Al–Cl": [[2.087, 2.241], [2.087, 2.113]], "C–H": [[1.093, 1.11], [1.092, 1.1], [1.09, 1.091]]}, "angles_free_and_adsorbed_deg": {"at its bonded Al": [[116.7, 121.2, 122.1], [101.2, 101.6, 109.6]]}, "largest_move_in_the_slab_but_for_H_ang": {"Rh": 0.21}, "shortest_distance_to_its_periodic_images_ang": 6.37}, "parts_of_the_energy_eV": {"straining_the_slab": 0.23, "straining_the_adsorbate": 2.35, "between_its_periodic_images_without_the_slab": 0.0, "joining_the_two_in_those_shapes": -5.0}, "rVV10's_term_within_the_whole_eV": -0.56, "bader_charges_e": {"net_on_the_adsorbate's_atoms": 0.47, "at_its_closest_bonds_before_and_after": {"adsorbate C (which had bonds to 1 Al and 3 H)": [-0.78, -0.42], "adsorbate Cl (which had bonds to 1 Al)": [-0.83, -0.69], "adsorbate Al (which had bonds to 1 C and 2 Cl)": [2.39, 2.34], "surface Rh": [-0.06, -0.22]}}, "dipole_of_the_free_adsorbate_debye": 2.0, "work_function_clean_and_covered_eV": [5.23, 5.4], "d_band_centre_of_the_clean_site_from_the_fermi_level_eV": {"Rh": -1.91}, "other_relaxed_structures": [{"binding": "Its Al is bonded to 3 Rh of the surface; 2 of its Cl are each bonded to 1 Rh of the surface.", "closest_bonds": ["adsorbate Al (which had bonds to 1 C and 2 Cl) to surface Rh, 2.48 Å", "adsorbate Cl (which had bonds to 1 Al) to surface Rh, 2.42 Å"], "energy_from_the_same_zero_eV": -2.41}], "structure": {"about": "In Å, from the slab's nearest atom, with z along the outward normal.", "cell_ang": [[10.714, 0.0, 0.0], [-5.357, 9.279, 0.0], [0.0, 0.0, 27.0]], "adsorbate": ["Al 1.13 1.11 1.86", "C -0.44 -0.48 2.06", "H 0.27 -0.46 2.91", "H -0.63 -1.56 1.99", "H -1.35 0.02 2.40", "Cl 0.64 2.38 3.48", "Cl 2.99 -0.04 2.35"], "nearest_atoms_of_the_slab": ["Rh 0.00 0.00 0.00", "Rh -1.29 -2.31 -0.21", "Rh 1.40 2.40 -0.20", "Rh 2.78 0.01 -0.10", "Rh -2.65 0.04 -0.21", "Rh 1.41 -2.32 -0.21", "Rh -1.29 2.37 -0.19", "Rh 5.43 0.04 -0.21", "Rh 4.09 -2.31 -0.21", "Rh 4.08 2.37 -0.21", "Rh 0.06 -4.61 -0.20"]}}, "as_the_other_functionals_relaxed_it": {"rev-vdW-DF2": {"lattice_longer_by_percent": 0.6, "bond_from_its_Al_to_Rh_ang": 2.45}, "vdW-DF2": {"lattice_longer_by_percent": 4.3, "bond_from_its_Al_to_Rh_ang": 2.5}}, "orbital_levels_from_the_vacuum_eV": {"about": "An empty level within 1.2 eV of the vacuum is left out.", "r²SCAN+rVV10": {"free_adsorbate": {"highest_filled": -7.84, "lowest_empty": -1.33}}}, "runs_below": "They are those on the slab with its adsorbate, and any that ran out of memory. The references' had like inputs, and are left out with their warnings. The first steps were stopped after six on purpose, which the DFT code can call a failure.", "run_times": ["relaxations with a learned potential, and not DFT (71 atoms): 24 s on one shared H100.", "search for poses with the learned potential PET-MAD-S 1.6.0 and D3 (71 atoms): 833 s on 16 vCPUs (Intel Xeon).", "r²SCAN+rVV10 first steps from several poses in the DFT code, 3 runs (71 atoms): 710 to 3,041 s each on 8 vCPUs (Intel Xeon).", "r²SCAN+rVV10 relaxation, 2 runs (71 atoms): 229 to 322 s each on 8 vCPUs (Intel Xeon).", "r²SCAN+rVV10 single point, 3 runs (71 atoms): 416 to 2,019 s each on 8 vCPUs (AMD EPYC, Intel Xeon).", "rev-vdW-DF2 relaxation (71 atoms): 302 s on 8 vCPUs (Intel Xeon).", "rev-vdW-DF2 single point (71 atoms): 359 s on 8 vCPUs (Intel Xeon).", "vdW-DF2 relaxation (71 atoms): 748 s on 8 vCPUs (Intel Xeon).", "vdW-DF2 single point (71 atoms): 354 s on 8 vCPUs (Intel Xeon)."]}